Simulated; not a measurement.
{"formula": "C4H6CuO6", "space_group": "P2_1/c", "property": "phonon spectrum", "method": {"name": "harmonic phonons by finite displacements in r²SCAN+rVV10", "program": "The DFT code for the forces and phonopy 4.13 for the interpolation, with our own scripts for the force constants and sums", "known_error": "In our tests of r²SCAN on magnetic insulators, mostly with a U, the highest optical frequency at Γ, without any longitudinal shift, was typically 1% from the measured one and at worst 35% (17 crystals), and the entropy, which lacks the spins' part, up to 22% too low (4)."}, "notes": ["The force constants are from frozen waves at 8 distinct wavevectors, on a superlattice that is at least 10 Å across.", "The LO–TO splitting is from Born charges and ε∞ found by perturbation theory with PBEsol+U, on the crystal as relaxed in PBEsol+U, with a U of 7 eV on Cu, so the longitudinal modes and the highest frequency are less sure than the rest.", "The optical frequencies at Γ are without the shift of the longitudinal modes.", "The sums over the modes are given whether or not the crystal survives to each temperature, and leave out anharmonicity, thermal expansion and the spins' part.", "An instability between the calculated wavevectors could be missed, as could a weak one to a uniform strain.", "The Debye temperature is that of a Debye spectrum with the same mean frequency, and can lie far from the usual one, which rests on the sound waves.", "The dispersion's lines are in the reciprocal axes of the conventional cell, and run from Γ up to the wave that doubles the primitive cell. A point with * is interpolated, which is least sure for the lowest branches, and can make a real mode imaginary. At ζ = 0 the longitudinal modes have their shift for that direction. Only the lowest and the highest modes are listed, and … stands for the rest.", "Wavevectors q are in the reciprocal axes of the conventional cell.", "The remaining notes are on the crystal's structure and ground state.", "r²SCAN binds monovalent Cu in oxides too weakly against divalent Cu and the metal, by about 0.1 eV for each Cu atom in our test against measurement. So it makes Cu₂O unstable against CuO and Cu, though the real one is stable.", "Without a U, the gap in r²SCAN+rVV10 of a compound with moments on an open d shell can be several times too narrow.", "r²SCAN+rVV10 can choose the wrong magnetic order, or give one to a crystal that really has none."], "caution": "Some of these results are doubtful; see the notes after them.", "values": {"has_imaginary_modes": false, "highest_frequency_cm-1": 3084, "optical_frequencies_at_gamma_cm-1": [77, 81, 87, 100, 103, 113, 116, 126, 130, 132, 146, 152, 160, 166, 176, 198, 201, 209, 209, 211, 216, 233, 243, 256, 265, 303, 315, 333, 342, 413, 420, 445, 464, 492, 502, 539, 546, 565, 571, 575, 578, 584, 593, 716, 724, 733, 747, 907, 915, 920, 920, 1014, 1014, 1015, 1020, 1022, 1024, 1024, 1027, 1054, 1063, 1067, 1069, 1256, 1256, 1257, 1267, 1322, 1324, 1328, 1337, 1392, 1409, 1409, 1418, 1443, 1445, 1445, 1446, 1478, 1483, 1489, 1493, 1576, 1577, 1599, 1663, 2776, 2786, 2826, 2833, 3023, 3025, 3025, 3026, 3078, 3078, 3079, 3079], "highest_longitudinal_frequency_at_gamma_cm-1": 3084, "frequencies_at_zone_boundary_cm-1": {"q = (0, 1/2, 1/2)": [34, 34, 78, 78, 89, 89, 101, 101, 117, 117, 118, 118, 150, 150, 151, 151, 176, 176, 185, 185, 207, 207, 216, 216, 248, 248, 251, 251, 306, 306, 338, 338, 416, 416, 466, 466, 483, 483, 560, 560, 569, 569, 579, 579, 582, 582, 722, 722, 738, 738, 914, 914, 918, 918, 1009, 1009, 1019, 1019, 1021, 1021, 1032, 1032, 1063, 1063, 1065, 1065, 1257, 1257, 1262, 1262, 1323, 1323, 1337, 1337, 1409, 1409, 1410, 1410, 1443, 1443, 1450, 1450, 1483, 1483, 1488, 1488, 1593, 1593, 1632, 1632, 2808, 2808, 2813, 2813, 3024, 3024, 3025, 3025, 3078, 3078, 3079, 3079], "q = (0, 1/2, 0)": [43, 43, 63, 63, 77, 77, 101, 101, 113, 113, 118, 118, 138, 138, 164, 164, 168, 168, 203, 203, 207, 207, 214, 214, 244, 244, 255, 255, 314, 314, 341, 341, 412, 412, 454, 454, 502, 502, 544, 544, 569, 569, 578, 578, 590, 590, 718, 718, 742, 742, 910, 910, 922, 922, 1009, 1009, 1018, 1018, 1021, 1021, 1033, 1033, 1057, 1057, 1070, 1070, 1256, 1256, 1263, 1263, 1321, 1321, 1337, 1337, 1409, 1409, 1413, 1413, 1442, 1442, 1449, 1449, 1480, 1480, 1493, 1493, 1589, 1589, 1633, 1633, 2780, 2780, 2829, 2829, 3024, 3024, 3025, 3025, 3078, 3078, 3079, 3079], "q = (0, 0, 1/2)": [45, 45, 60, 60, 81, 81, 111, 111, 116, 116, 136, 136, 139, 139, 157, 157, 169, 169, 187, 187, 204, 204, 221, 221, 244, 244, 251, 251, 314, 314, 338, 338, 412, 412, 471, 471, 478, 478, 559, 559, 572, 572, 576, 576, 583, 583, 725, 725, 738, 738, 914, 914, 922, 922, 1013, 1013, 1020, 1020, 1021, 1021, 1027, 1027, 1063, 1063, 1067, 1067, 1255, 1255, 1264, 1264, 1327, 1327, 1334, 1334, 1398, 1398, 1417, 1417, 1444, 1444, 1449, 1449, 1483, 1483, 1490, 1490, 1576, 1576, 1663, 1663, 2798, 2798, 2844, 2844, 3024, 3024, 3025, 3025, 3078, 3078, 3079, 3079], "q = (1/2, 0, 0)": [51, 59, 78, 83, 91, 95, 98, 106, 119, 124, 125, 128, 133, 134, 140, 155, 167, 171, 196, 210, 214, 215, 215, 216, 236, 237, 260, 275, 305, 327, 338, 344, 409, 417, 457, 467, 482, 502, 532, 548, 573, 574, 579, 582, 585, 592, 710, 728, 734, 752, 907, 914, 915, 921, 1005, 1010, 1013, 1017, 1019, 1022, 1025, 1029, 1054, 1058, 1071, 1077, 1252, 1259, 1260, 1266, 1319, 1324, 1329, 1341, 1402, 1417, 1417, 1428, 1441, 1441, 1453, 1455, 1483, 1483, 1485, 1491, 1580, 1581, 1597, 1604, 2784, 2795, 2815, 2941, 3024, 3025, 3026, 3026, 3078, 3078, 3079, 3080], "q = (1/2, 1/2, 1/2)": [51, 51, 91, 91, 93, 93, 110, 110, 118, 118, 127, 127, 147, 147, 157, 157, 170, 170, 179, 179, 212, 212, 218, 218, 233, 233, 251, 251, 320, 320, 342, 342, 413, 413, 467, 467, 481, 481, 562, 562, 568, 568, 580, 580, 585, 585, 726, 726, 735, 735, 909, 909, 918, 918, 1006, 1006, 1013, 1013, 1019, 1019, 1032, 1032, 1062, 1062, 1067, 1067, 1259, 1259, 1260, 1260, 1323, 1323, 1331, 1331, 1408, 1408, 1423, 1423, 1448, 1448, 1450, 1450, 1486, 1486, 1488, 1488, 1588, 1588, 1593, 1593, 2810, 2810, 2837, 2837, 3025, 3025, 3026, 3026, 3079, 3079, 3079, 3079], "q = (1/2, 1/2, 0)": [64, 64, 76, 76, 92, 92, 101, 101, 117, 117, 124, 124, 131, 131, 155, 155, 169, 169, 201, 201, 212, 212, 223, 223, 231, 231, 263, 263, 312, 312, 342, 342, 419, 419, 460, 460, 494, 494, 539, 539, 575, 575, 580, 580, 590, 590, 718, 718, 743, 743, 908, 908, 918, 918, 1005, 1005, 1015, 1015, 1018, 1018, 1034, 1034, 1060, 1060, 1068, 1068, 1256, 1256, 1263, 1263, 1320, 1320, 1335, 1335, 1407, 1407, 1427, 1427, 1444, 1444, 1450, 1450, 1484, 1484, 1489, 1489, 1577, 1577, 1605, 1605, 2787, 2787, 2860, 2860, 3024, 3024, 3026, 3026, 3078, 3078, 3079, 3079], "q = (1/2, 0, 1/2)": [68, 68, 75, 75, 100, 100, 108, 108, 119, 119, 132, 132, 144, 144, 155, 155, 166, 166, 184, 184, 213, 213, 225, 225, 233, 233, 257, 257, 311, 311, 342, 342, 419, 419, 463, 463, 483, 483, 562, 562, 569, 569, 580, 580, 584, 584, 722, 722, 738, 738, 912, 912, 916, 916, 1010, 1010, 1016, 1016, 1018, 1018, 1026, 1026, 1056, 1056, 1074, 1074, 1256, 1256, 1263, 1263, 1324, 1324, 1332, 1332, 1408, 1408, 1423, 1423, 1442, 1442, 1453, 1453, 1484, 1484, 1488, 1488, 1581, 1581, 1598, 1598, 2798, 2798, 2863, 2863, 3024, 3024, 3026, 3026, 3078, 3078, 3079, 3079]}, "dispersion_cm-1": {"(ζ, 0, 0)": {"ζ = 0": [0, 0, 0, 77, 81, 87, 100, 103, 113, 116, 126, 130, 132, 146, 152, 160, 176, "…", 3026, 3078, 3079, 3079, 3084], "ζ = 1/4*": [33, 40, 80, 83, 87, 92, 106, 112, 114, 125, 125, 136, 137, 137, 153, "…", 3026, 3078, 3078, 3079, 3082], "ζ = 1/2": [51, 59, 78, 83, 91, 95, 98, 106, 119, 124, 125, 128, 133, 133, 140, "…", 3026, 3026, 3078, 3079, 3079, 3080]}, "(0, ζ, 0)": {"ζ = 0": [0, 0, 0, 77, 81, 87, 101, 103, 113, 116, 126, 132, 132, 146, 155, 160, 166, "…", 3026, 3078, 3078, 3079, 3079], "ζ = 1/4*": [24, 28, 43, 63, 82, 88, 100, 106, 109, 116, 123, 126, 133, 149, 154, "…", 3025, 3078, 3078, 3079, 3079], "ζ = 1/2": [43, 43, 63, 63, 77, 77, 101, 101, 113, 113, 118, 118, 138, 138, 164, 164, 168, 168, 203, 203, 207, 207, 214, 214, 244, 244, 255, 255, 314, 314, "…", 2829, 2829, 3024, 3024, 3025, 3025, 3078, 3078, 3079, 3079]}, "(0, 0, ζ)": {"ζ = 0": [0, 0, 0, 77, 83, 87, 100, 103, 113, 116, 129, 130, 132, 146, 152, 160, 167, "…", 3026, 3078, 3078, 3079, 3079], "ζ = 1/4*": [26, 28, 44, 69, 77, 95, 99, 108, 115, 121, 129, 131, 135, 142, 154, "…", 3025, 3025, 3078, 3078, 3079, 3079], "ζ = 1/2": [45, 45, 60, 60, 81, 81, 111, 111, 116, 116, 136, 136, 139, 139, 157, 157, 169, 169, 187, 187, 204, 204, 221, 221, 244, 244, 251, 251, 314, 314, "…", 2844, 2844, 3023, 3023, 3025, 3025, 3078, 3078, 3079, 3079]}}, "density_of_states": {"bin_width_cm-1": 200, "percent_of_modes": [19, 12, 14, 4, 4, 12, 8, 14, 2, 0, 0, 0, 0, 1, 3, 8]}, "mean_frequency_cm-1": 997, "mean_frequency_by_element_cm-1": {"Cu": 207, "H": 1680, "C": 896, "O": 515}, "debye_temperature_of_the_mean_frequency_K": 1913, "widest_gap_cm-1": 1106, "branch_groups": [{"branches": 28, "range_cm-1": [0, 275], "kinetic_energy_percent": {"O": 56, "C": 21, "Cu": 14}}, {"branches": 4, "range_cm-1": [301, 346], "kinetic_energy_percent": {"O": 58, "Cu": 25, "C": 14}}, {"branches": 2, "range_cm-1": [409, 424], "kinetic_energy_percent": {"O": 54, "Cu": 32, "C": 12}}, {"branches": 4, "range_cm-1": [445, 506], "kinetic_energy_percent": {"O": 82}}, {"branches": 8, "range_cm-1": [532, 608], "kinetic_energy_percent": {"O": 50, "C": 30, "H": 18}}, {"branches": 4, "range_cm-1": [710, 752], "kinetic_energy_percent": {"O": 56, "C": 34}}, {"branches": 4, "range_cm-1": [906, 934], "kinetic_energy_percent": {"O": 40, "C": 36, "H": 24}}, {"branches": 8, "range_cm-1": [1004, 1043], "kinetic_energy_percent": {"H": 50, "C": 36, "O": 14}}, {"branches": 4, "range_cm-1": [1054, 1077], "kinetic_energy_percent": {"C": 39, "O": 34, "H": 26}}, {"branches": 4, "range_cm-1": [1252, 1268], "kinetic_energy_percent": {"H": 92}}, {"branches": 4, "range_cm-1": [1319, 1341], "kinetic_energy_percent": {"H": 81, "C": 14}}, {"branches": 4, "range_cm-1": [1392, 1430], "kinetic_energy_percent": {"C": 45, "O": 28, "H": 27}}, {"branches": 4, "range_cm-1": [1441, 1455], "kinetic_energy_percent": {"H": 87}}, {"branches": 4, "range_cm-1": [1478, 1496], "kinetic_energy_percent": {"H": 64, "C": 25, "O": 10}}, {"branches": 4, "range_cm-1": [1570, 1667], "kinetic_energy_percent": {"C": 69, "O": 27}}, {"branches": 4, "range_cm-1": [2773, 3000], "kinetic_energy_percent": {"H": 92}}, {"branches": 4, "range_cm-1": [3023, 3026], "kinetic_energy_percent": {"H": 95}}, {"branches": 4, "range_cm-1": [3078, 3084], "kinetic_energy_percent": {"H": 90}}], "zero_point_energy_meV_per_atom": 185.5, "vibrational_free_energy_meV_per_atom": {"50 K": 185, "100 K": 184, "200 K": 178, "298 K": 168, "600 K": 115, "1000 K": 6}, "vibrational_entropy_J_per_K_mol_atoms": {"50 K": 1.1, "100 K": 3.6, "200 K": 8.1, "298 K": 11.9, "600 K": 21.4, "1000 K": 30.8}, "isochoric_heat_capacity_J_per_K_mol_atoms": {"50 K": 2.2, "100 K": 4.9, "200 K": 8.3, "298 K": 10.8, "600 K": 16.5, "1000 K": 20.2}, "isochoric_specific_heat_at_298_K_J_per_g_K": 0.86, "mean_on_site_force_constant_N_per_m": {"Cu": 254, "H": 219, "C": 841, "O": 447}, "rms_displacement_along_one_axis_at_298_K_Å": {"Cu": 0.13, "H": 0.202, "C": 0.134, "O": 0.141}, "rms_displacement_along_one_axis_at_0_K_Å": {"Cu": 0.049, "H": 0.136, "C": 0.064, "O": 0.067}, "rms_displacement_by_axis_at_298_K_Å": {"Cu": {"a": 0.126, "b": 0.147, "c": 0.13}, "H": {"a": 0.2, "b": 0.221, "c": 0.206}, "C": {"a": 0.128, "b": 0.152, "c": 0.135}, "O": {"a": 0.134, "b": 0.164, "c": 0.14}}}, "structure": {"cell": {"a": 5.1, "b": 6.603, "c": 9.568, "beta": 112.81}, "sites": [["Cu", "2a", 0, 0, 0], ["H", "4e", 0.199, -0.0087, 0.4196], ["H", "4e", 0.3284, 0.195, 0.3418], ["H", "4e", 0.459, 0.1964, 0.0821], ["C", "4e", 0.1172, 0.7059, 0.2085], ["C", "4e", 0.184, 0.1543, 0.3971], ["O", "4e", 0.2265, 0.6181, 0.3338], ["O", "4e", 0.2483, 0.66, 0.6651], ["O", "4e", 0.2512, 0.2366, 0.0357]], "relaxed_in": "r²SCAN+rVV10", "starting_structure": "a measured one from the Crystallography Open Database"}, "ground_state": {"method": "r²SCAN+rVV10", "program": "dft", "energy_above_hull_meV_per_atom": 152, "magnetic_order": "ferromagnetic", "kind_of_order_is_decided_in_this_method": false}, "notes_on_the_results": {"notes": ["The zone's boundary is listed only where a wave doubles the cell. The softest mode there has 42% of its kinetic energy on O, 42% on Cu and 14% on C. Cu moves furthest.", "The displacements are rough, since they rest on long waves that slide layers, chains or molecules past one another.", "The forces are those of its calculated ferromagnetic order at 0 K.", "The remaining notes are on the crystal's structure and ground state.", "Its volume ends 10% smaller and its cell's b ends 10% shorter than in the measured structure from which it began. The calculation leaves out thermal and zero-point expansion.", "The magnetic order is undecided, since the lowest states are too close to rank with confidence.", "The gap depends on the order: in r²SCAN+rVV10 and on the same k-points, another state, with opposed spins and no net moment, has a gap that is 0.06 eV wider."]}, "run_times": {"this_property": ["r²SCAN+rVV10 single point, 240 runs (spin-polarised): from 19 s (34 atoms, 96 k-points) to 96 s (68 atoms, 48 k-points) on 16 vCPUs (AMD EPYC), summing to 4.2 h.", "PBEsol+U single point, 2 runs (34 atoms, 36 k-points, spin-polarised): 16 to 18 s each on 4 vCPUs (AMD EPYC).", "PBEsol+U search for the lowest filling of the orbitals (34 atoms, 12 k-points, spin-polarised, light settings): 51 s on 4 vCPUs (AMD EPYC).", "PBEsol+U relaxation, 3 runs (34 atoms, spin-polarised): from 11 s (36 k-points, 2 steps) to 36 s (36 k-points, 18 steps) on 16 vCPUs (AMD EPYC), summing to 67 s.", "PBEsol+U single point with band energies, 3 runs (34 atoms, 112 k-points, spin-polarised): from 12 s (bands at 8 k-points) to 24 s (bands at 77 k-points) on 16 vCPUs (AMD EPYC), summing to 55 s.", "PBEsol+U DFPT permittivity and Born charges with their ground state (34 atoms, 40 k-points, further k-points of its own for the field's response, spin-polarised): 48 s on 16 vCPUs (AMD EPYC).", "phonopy, phonon spectrum and thermal properties from given force constants (34 atoms): 14 s on 4 vCPUs (AMD EPYC).", "phonopy, phonon density of states from given force constants (34 atoms): 5 s on 4 vCPUs (AMD EPYC).", "phonopy, phonon dispersion from given force constants (34 atoms): 2 s on 4 vCPUs (AMD EPYC).", "Together these used 69 vCPU-hours."]}}